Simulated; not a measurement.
{"formula": "CaC2", "space_group": "I4/mmm", "property": "pair of antisites", "of": {"defect": "C and Ca on each other's sites", "ends_as": "another defect, in which an exchanged atom lies far from the site that it was given", "charge": 0}, "method": {"name": "r²SCAN supercell, relaxed in a fixed cell", "program": "dft", "known_error": "It wasn't checked against measurement; in our tests larger cells changed it by up to 0.52 eV, and may change it by more where the two atoms aren't neighbours or leave their sites."}, "notes": ["Two nearby atoms of unlike elements, from among C and Ca, were exchanged in a supercell of 60 atoms that repeats every 10.8 Å, and all atoms were relaxed in the fixed cell.", "Only the neutral defect was calculated, though in a crystal with a gap a charged one may cost less.", "The remaining notes are on the crystal's structure and ground state.", "The gap in r²SCAN is typically 20 to 30% too narrow, by our tests."], "structure": {"cell": {"a": 3.866, "c": 6.393}, "sites": [["Ca", "2a", 0, 0, 0], ["C", "4e", 0, 0, 0.4021]], "relaxed_in": "r²SCAN", "starting_structure": "a calculated one from the Materials Project"}, "values": {"energy_to_exchange_two_nearby_atoms_eV": 7.11}, "ground_state": {"method": "r²SCAN", "program": "dft", "energy_above_hull_meV_per_atom": 94, "magnetic_order": "none"}, "notes_on_the_results": {"notes": ["The cheapest pair that stays exchanged is C–Ca (3.82 Å), whose exchange takes 7.11 eV.", "The exchanged Ca ends 1.3 Å and the exchanged C ends 1.6 Å from the site that it was given, so the energy is that of what the swap turns into, and not of a plain pair of antisites. The distances that shorten by 0.4 Å or more, to under 3.6 Å, are 1 C–C from 2.57 to 1.26 Å, 4 Ca–Ca from 4.21 to 3.45 Å, 4 C–Ca from 3.36 to 2.56 Å and 8 C–Ca from 4.21 to 3.13 Å. In all, 2 Ca and 3 C move by 0.9 to 1.6 Å.", "The crystal's gap in r²SCAN is 1.66 eV, and the swap leaves 2.0 electrons in it, about 0.5 eV above the valence band, and 2.0 electrons in it, about 0.9 eV above the valence band.", "A learned potential (PET-OMat) gave DFT its first guess. It also pushed the atoms around this pair to look for other minima, and the lowest that it reached in that way led DFT to a higher form. Also relaxed: C–Ca (3.82 Å) from a pushed guess, 0.44 eV higher. C–Ca (2.80 Å) and C–Ca (2.57 Å) don't count, since on relaxing one of the two atoms goes back to its own site. But the exchange of C–Ca (2.80 Å) then leaves another defect, with an atom of C 1.0 Å from the nearest C site. That takes only about 0.6 eV, on the relaxation's k-points and with no further check, so the crystal may disorder more easily than its swap suggests. The relaxation kept any symmetry that the pair has, which may be all that stops its atoms from going back."]}, "run_times": {"this_property": ["The learned potential PET-OMat, relaxations of a supercell with an antisite pair, 2 runs (60 atoms): 2.9 min (2 defect positions) and 3.0 min (1 defect position) on 16 vCPUs (AMD EPYC).", "r²SCAN relaxation in a fixed cell, 8 runs (60 atoms, 2×2×2 k-mesh): from 16 s (6 steps) to 68 s (24 steps) on 16 vCPUs (AMD EPYC), summing to 5.9 min.", "r²SCAN single point, 8 runs (60 atoms): from 14 s to 73 s (both of those: 2×2×2 k-mesh, spin-polarised) on 16 vCPUs (AMD EPYC), summing to 3.5 min.", "r²SCAN single point, 2 runs (3 atoms): 4 s (160 k-points) and 5 s (540 k-points) on 4 vCPUs (AMD EPYC).", "Together these used 4.1 vCPU-hours.", "Its runs, timed or not, include those on the perfect crystal."]}}